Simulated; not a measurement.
{"formula": "Zr3Cr2Ga6", "space_group": "Pmmn", "property": "surface energy and work function", "of": {"face": "(0 1 1)", "terminations": ["Ga, with ZrGa at 0.27 Å beneath it as cut", "2 Cr, with Ga at 0.73 Å beneath it as cut"]}, "method": {"name": "r²SCAN on a slab", "program": "dft", "known_error": "In our r²SCAN tests on four faces of Fe and Ni, work functions were 0.25 to 1.0 eV too low, and Fe's mean surface energy matched measurement; other magnets' are untested."}, "notes": ["The slab was started in the crystal's magnetic order, and no other was tried at the face.", "The surface stress is rough: in our test on one face of a metal, it went from 0.8 to 1.9 N/m with the mesh and the thickness.", "The moments are sizes, for each element's outermost atoms, however deep those lie. Each is within a sphere whose radius is about 0.4 of its atom's shortest bond, so a change in that bond at the face changes the value by that alone.", "The slab's two sides differ, so its energy and stress are their means, and any pair of numbers is in the order of the terminations.", "The slab is bare and stoichiometric. A learned potential (PET-OMat) chose its cut and starting positions, from which r²SCAN relaxed it, with its middle held. A reconstruction may have been missed, and no other thickness was tried.", "The remaining notes are on the crystal's structure and ground state.", "r²SCAN puts the magnetic metals Cr, Fe and Co too low in energy beside many of their compounds, so one that has been made can seem unstable, most of all where that element is among its competing phases.", "r²SCAN can give a metal moments that are too large, or that the real one lacks, and can choose the wrong order."], "structure": {"origin_choice": 2, "cell": {"a": 5.439, "b": 8.832, "c": 7.841}, "sites": [["Zr", "2a", 0.25, 0.25, 0.2369], ["Zr", "4e", 0.25, 0.5313, 0.6397], ["Cr", "4c", 0, 0, 0], ["Ga", "2a", 0.25, 0.25, 0.8739], ["Ga", "2b", 0.25, 0.75, 0.9165], ["Ga", "4e", 0.25, 0.5588, 0.2716], ["Ga", "4f", 0.0086, 0.25, 0.5538]], "relaxed_in": "r²SCAN", "starting_structure": "a calculated one from the Materials Project", "slab": {"atoms": 44, "thickness_A": 11.7, "surface_cell": {"a": 5.44, "b": 11.81, "gamma": 90.0}}}, "values": {"mean_surface_energy_J_per_m2": 1.58, "work_function_eV": [4.5, 4.06], "mean_tensile_surface_stress_averaged_over_directions_N_per_m": 1.9, "outer_atoms_move_out_from_slab_middle_A": [{"Ga": -0.13}, {"Cr": -0.19}], "moment_within_spheres_of_topmost_atoms_μB": [{"Cr": 3.01}, {"Cr": 3.58}], "their_moment_within_spheres_in_the_crystal_μB": [{"Cr": 3.09}, {"Cr": 3.09}]}, "ground_state": {"method": "r²SCAN", "program": "dft", "energy_above_hull_meV_per_atom": 27, "magnetic_order": "antiferromagnetic"}, "notes_on_the_results": {"notes": ["The cut breaks 15.6 Ga–Ga (2.59 to 3.26 Å), 12.5 Zr–Ga (2.89 to 3.09 Å), 9.3 Cr–Ga (2.58 to 2.78 Å), 6.2 Zr–Cr (3.15 to 3.19 Å) and 3.1 Zr–Zr (3.54 Å) bonds per nm², for the two new faces together.", "Another cut of this face gives 1.57 J/m²."]}, "run_times": {"this_property": ["The learned potential PET-OMat, first guess at the structure, which DFT may not use (22 atoms): 9 s on 4 vCPUs (Intel Xeon).", "The learned potential PET-OMat, screening and relaxations of candidate slabs, 3 runs (at most 96 atoms): from 86 s (1 face) to 3.7 min (12 faces) on 16 vCPUs (AMD EPYC), summing to 6.9 min.", "r²SCAN relaxation in a fixed cell, 4 runs (spin-polarised, cell with vacuum, 6 steps): from 2.1 min (44 atoms, 35 k-points) to 12 min (88 atoms, 14 k-points) on 16 vCPUs (Intel Xeon), summing to 30 min.", "r²SCAN single point, 8 runs (spin-polarised): from 67 s (22 atoms, 630 k-points) to 7.0 min (44 atoms, 70 k-points, cell with vacuum) on 16 vCPUs, summing to 28 min.", "Together these used 17 vCPU-hours.", "These runs were for 4 cuts of its faces together."]}}